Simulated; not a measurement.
{"series": "Wet etching by H₃PO₄, with 3 further water molecules: Si–NHSiH₃, with NH₂ or OSiH₃ on the centre", "what_changes": "the number of OSiH₃ groups on the centre", "about": "These values are gathered from the members' own records, and the series may have further members that aren't given here. A pair of members is compared in the methods that have both. The methods disagree on it if two put it in opposite orders, each by more than any stated margin, and it's otherwise too close to tell if one is within that margin. Signs are counted likewise. A percentage is null where the mean size is within the margin. Agreement between methods doesn't show that they're right.", "quantities": [{"quantity": "the free-energy barrier at 25 °C, in kJ/mol, as the largest rise from the separate reactants, their complex or an intermediate", "methods_and_checks": ["Each cluster is a free molecule, whose name gives the bond that breaks after a dash, or as atoms 1 and 2 of its SMILES, and one step's rate isn't a film's etch rate. The functionals' values are def2-TZVPD single points by PySCF 2.15.1, in SMD water unless another continuum is named, on B3LYP-D4's structures, which a learned potential proposed, and with B3LYP-D4's vibrations. Any CCSD(T) is Psi4 1.11's DLPNO, with MP2's correction to the basis limit and ωB97M-V's solvation. The separate reactants are the cluster alone, and the etchant with its waters, each at 1 mol/L but for water, which is pure. Every method's barrier is along the path whose top is the lowest found by ωB97M-V, though it may start from a minimum beside that path, and every method's highest free energy is on that same path, which needn't be the lowest by the other methods. These calculations missed their check against measurements. ωB97M-V's barriers are 13 kJ/mol (17%) off on average for molecules in water, and order 49 of 53 clearly different pairs rightly, but its differences are about as far off as the measured ones are large. Against films' etch rates it's 27 kJ/mol (30%) off for Si, Ge and their compounds, and 44 (54%) too low for metals' oxides. It orders only 24 of 35 clear pairs of films rightly, and wrongly makes nitride faster than silica in dilute HF, and Ge slower than Si in H₂O₂."]}, {"quantity": "the path's highest free energy above the separate reactants at 25 °C, in kJ/mol", "methods_and_checks": ["Each cluster is a free molecule, whose name gives the bond that breaks after a dash, or as atoms 1 and 2 of its SMILES, and one step's rate isn't a film's etch rate. The functionals' values are def2-TZVPD single points by PySCF 2.15.1, in SMD water unless another continuum is named, on B3LYP-D4's structures, which a learned potential proposed, and with B3LYP-D4's vibrations. Any CCSD(T) is Psi4 1.11's DLPNO, with MP2's correction to the basis limit and ωB97M-V's solvation. The separate reactants are the cluster alone, and the etchant with its waters, each at 1 mol/L but for water, which is pure. Every method's barrier is along the path whose top is the lowest found by ωB97M-V, though it may start from a minimum beside that path, and every method's highest free energy is on that same path, which needn't be the lowest by the other methods. These calculations missed their check against measurements. ωB97M-V's barriers are 13 kJ/mol (17%) off on average for molecules in water, and order 49 of 53 clearly different pairs rightly, but its differences are about as far off as the measured ones are large. Against films' etch rates it's 27 kJ/mol (30%) off for Si, Ge and their compounds, and 44 (54%) too low for metals' oxides. It orders only 24 of 35 clear pairs of films rightly, and wrongly makes nitride faster than silica in dilute HF, and Ge slower than Si in H₂O₂."], "members": [{"member": "Si(NH₂)₃–NHSiH₃", "ωB97M-V": 7.8, "PBE0-D3(BJ)": 4.6, "r²SCAN-D4": 4.5, "LC-ωPBE-D3(BJ)": 4.6, "CCSD(T)": 16.0, "ωB97M-V in C-PCM": 18.1}, {"member": "Si(OSiH₃)(NH₂)₂–NHSiH₃", "ωB97M-V": 12.0, "PBE0-D3(BJ)": 6.3, "r²SCAN-D4": 5.2, "LC-ωPBE-D3(BJ)": 6.6, "ωB97M-V in C-PCM": 18.8}, {"member": "Si(OSiH₃)₂(NH₂)–NHSiH₃", "ωB97M-V": 23.8, "PBE0-D3(BJ)": 22.1, "r²SCAN-D4": 20.4, "LC-ωPBE-D3(BJ)": 22.5, "ωB97M-V in C-PCM": 27.5}, {"member": "Si(OSiH₃)₃–NHSiH₃", "ωB97M-V": 56.5, "PBE0-D3(BJ)": 56.6, "r²SCAN-D4": 57.1, "LC-ωPBE-D3(BJ)": 52.5, "ωB97M-V in C-PCM": 60.5}], "agreement": {"margin": 4.0, "all methods": {"on_each_member's_sign": {"agree": 4, "disagree": 0}, "on_each_pair's_order": {"agree": 5, "disagree": 0, "too_close_to_tell": 1}}, "PBE0-D3(BJ) against ωB97M-V": {"on_each_member's_sign": {"agree": 4, "disagree": 0}, "on_each_pair's_order": {"agree": 5, "disagree": 0, "too_close_to_tell": 1}, "mean_difference": -2.62, "mean_absolute_difference_as_percent_of_the_mean_size": 10.7, "mean_absolute_difference_in_changes_between_members_as_percent_of_their_mean_size": 12.0}, "r²SCAN-D4 against ωB97M-V": {"on_each_member's_sign": {"agree": 4, "disagree": 0}, "on_each_pair's_order": {"agree": 5, "disagree": 0, "too_close_to_tell": 1}, "mean_difference": -3.23, "mean_absolute_difference_as_percent_of_the_mean_size": 14.1, "mean_absolute_difference_in_changes_between_members_as_percent_of_their_mean_size": 14.1}, "LC-ωPBE-D3(BJ) against ωB97M-V": {"on_each_member's_sign": {"agree": 4, "disagree": 0}, "on_each_pair's_order": {"agree": 5, "disagree": 0, "too_close_to_tell": 1}, "mean_difference": -3.48, "mean_absolute_difference_as_percent_of_the_mean_size": 13.9, "mean_absolute_difference_in_changes_between_members_as_percent_of_their_mean_size": 8.3}, "ωB97M-V in C-PCM against ωB97M-V": {"on_each_member's_sign": {"agree": 4, "disagree": 0}, "on_each_pair's_order": {"agree": 5, "disagree": 0, "too_close_to_tell": 1}, "mean_difference": 6.2, "mean_absolute_difference_as_percent_of_the_mean_size": 24.8, "mean_absolute_difference_in_changes_between_members_as_percent_of_their_mean_size": 14.3}}}, {"quantity": "the free energy of the whole reaction with the neutral reagent, between separate molecules with no explicit water at 25 °C, in kJ/mol", "methods_and_checks": ["Each cluster is a free molecule, whose name gives the bond that breaks after a dash, or as atoms 1 and 2 of its SMILES, and one step's rate isn't a film's etch rate. The functionals' values are def2-TZVPD single points by PySCF 2.15.1, in SMD water unless another continuum is named, on B3LYP-D4's structures, which a learned potential proposed, and with B3LYP-D4's vibrations. Any CCSD(T) is Psi4 1.11's DLPNO, with MP2's correction to the basis limit and ωB97M-V's solvation. The separate reactants are the cluster alone, and the etchant with its waters, each at 1 mol/L but for water, which is pure.", "Against eight measured equilibria, ωB97M-V's net reactions are 28 kJ/mol (109%) too favourable for the four in which HF replaces a borate's OH, and 6 (47%) off on average for the rest."], "members": [{"member": "Si(NH₂)₃–NHSiH₃", "note": "The form of N[Si](N)(N)OP(=O)(O)O that is used has NH₃(Si) and O(P) in place of the named form's NH₂(Si) and OH(P), since none was found that is clearly lower by ωB97M-V.", "ωB97M-V": -74.6, "PBE0-D3(BJ)": -76.4, "r²SCAN-D4": -79.8, "LC-ωPBE-D3(BJ)": -78.6, "CCSD(T)": -73.0, "ωB97M-V in C-PCM": -64.8}, {"member": "Si(OSiH₃)(NH₂)₂–NHSiH₃", "note": "The form of N[Si](N)(O[SiH3])OP(=O)(O)O that is used has NH₃(Si) and O(P) in place of the named form's NH₂(Si) and OH(P), since none was found that is clearly lower by ωB97M-V.", "ωB97M-V": -57.2, "PBE0-D3(BJ)": -58.7, "r²SCAN-D4": -62.4, "LC-ωPBE-D3(BJ)": -60.3, "CCSD(T)": -57.2, "ωB97M-V in C-PCM": -49.7}, {"member": "Si(OSiH₃)₂(NH₂)–NHSiH₃", "note": "The form of N[Si](O[SiH3])(O[SiH3])OP(=O)(O)O that is used has NH₃(Si) and O(P) in place of the named form's NH₂(Si) and OH(P), since none was found that is clearly lower by ωB97M-V.", "ωB97M-V": -38.9, "PBE0-D3(BJ)": -40.6, "r²SCAN-D4": -45.0, "LC-ωPBE-D3(BJ)": -40.3, "CCSD(T)": -40.7, "ωB97M-V in C-PCM": -33.9}, {"member": "Si(OSiH₃)₃–NHSiH₃", "ωB97M-V": -27.6, "PBE0-D3(BJ)": -24.5, "r²SCAN-D4": -27.9, "LC-ωPBE-D3(BJ)": -26.3, "CCSD(T)": -28.0, "ωB97M-V in C-PCM": -27.9}], "agreement": {"margin": 4.0, "all methods": {"on_each_member's_sign": {"agree": 4, "disagree": 0}, "on_each_pair's_order": {"agree": 6, "disagree": 0}}, "PBE0-D3(BJ) against ωB97M-V": {"on_each_member's_sign": {"agree": 4, "disagree": 0}, "on_each_pair's_order": {"agree": 6, "disagree": 0}, "mean_difference": -0.475, "mean_absolute_difference_as_percent_of_the_mean_size": 4.1, "mean_absolute_difference_in_changes_between_members_as_percent_of_their_mean_size": 9.4}, "r²SCAN-D4 against ωB97M-V": {"on_each_member's_sign": {"agree": 4, "disagree": 0}, "on_each_pair's_order": {"agree": 6, "disagree": 0}, "mean_difference": -4.2, "mean_absolute_difference_as_percent_of_the_mean_size": 8.5, "mean_absolute_difference_in_changes_between_members_as_percent_of_their_mean_size": 10.9}, "LC-ωPBE-D3(BJ) against ωB97M-V": {"on_each_member's_sign": {"agree": 4, "disagree": 0}, "on_each_pair's_order": {"agree": 6, "disagree": 0}, "mean_difference": -1.8, "mean_absolute_difference_as_percent_of_the_mean_size": 4.9, "mean_absolute_difference_in_changes_between_members_as_percent_of_their_mean_size": 11.0}, "CCSD(T) against ωB97M-V": {"on_each_member's_sign": {"agree": 4, "disagree": 0}, "on_each_pair's_order": {"agree": 6, "disagree": 0}, "mean_difference": -0.15, "mean_absolute_difference_as_percent_of_the_mean_size": 1.9, "mean_absolute_difference_in_changes_between_members_as_percent_of_their_mean_size": 6.7}, "ωB97M-V in C-PCM against ωB97M-V": {"on_each_member's_sign": {"agree": 4, "disagree": 0}, "on_each_pair's_order": {"agree": 6, "disagree": 0}, "mean_difference": 5.5, "mean_absolute_difference_as_percent_of_the_mean_size": 11.4, "mean_absolute_difference_in_changes_between_members_as_percent_of_their_mean_size": 20.6}}}]}